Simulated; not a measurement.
{"formula": "TaGe", "space_group": "P2_13", "property": "relaxed structure and formation energy", "method": {"name": "r²SCAN", "program": "dft", "known_error": "On alloys and other crystals with few anions or none in our tests, it missed measured formation enthalpies by 0.05 eV per atom and volumes by 1.5% on average. Its competing phases and elements may have used one too. Put on one zero, their energies agreed within 0.13 meV per atom in nine of ten, but about one magnetic run in fifty ended in another state."}, "notes": ["A learned potential took the relaxation's first steps, and DFT finished it. No distortion of lower symmetry was looked for, except any that an order of spins or orbitals brings, so the crystal may be unstable against one.", "The values with spin–orbit coupling rest on a further run, with no atom moved. All the others leave it out.", "The hull is built from a list of measured and predicted phases of these elements, in the same method. Most of those were relaxed by a learned potential and then loosely by DFT, which in a few left the potential's cell as it was.", "In our tests the cohesive energies of 22 transition metals missed by 0.4 eV per atom on average, and a compound carries its elements' errors in proportion.", "The states at the Fermi level are averaged over about 0.1 eV.", "The formation energy is relative to bcc Ta and diamond Ge.", "Our list of phases has no other structure of this formula, so none was compared."], "structure": {"cell": {"a": 5.109}, "sites": [["Ta", "4a", 0.1108, 0.1108, 0.1108], ["Ge", "4a", 0.4032, 0.4032, 0.4032]], "relaxed_in": "r²SCAN", "before_relaxation": {"source": "a calculated one from the Alexandria database", "space_group": "P2_13", "cell": {"a": 5.141}, "sites": [["Ta", "4a", 0.1105, 0.1105, 0.1105], ["Ge", "4a", 0.4031, 0.4031, 0.4031]]}}, "values": {"formation_energy_eV_per_atom": -0.316, "energy_above_hull_meV_per_atom": 18, "cohesive_energy_eV_per_atom": 6.23, "band_gap_eV": 0.0, "states_at_fermi_level_per_eV_per_atom": 0.31, "unenhanced_sommerfeld_coefficient_mJ_per_K2_per_mol_of_atoms": 0.73, "density_g_per_cm3": 12.63, "volume_Å3_per_atom": 16.67, "magnetic_order": "none", "formation_energy_with_spin_orbit_eV_per_atom": -0.325, "band_gap_with_spin_orbit_eV": 0.0, "states_at_fermi_level_with_spin_orbit_per_eV_per_atom": 0.31, "dimensions_of_bonding": 3, "is_polar": false, "nearest_neighbours_Å": {"Ta–Ge": 2.59}, "neighbours": {"Ta": "7 Ge (1 at 2.59, 3 at 2.70 and 3 at 2.83 Å) and 6 Ta at 3.14 Å", "Ge": "7 Ta (1 at 2.59, 3 at 2.70 and 3 at 2.83 Å)"}, "shortest_distances_of_other_pairs_Å": {"Ge–Ge": 3.15}, "lowest_mixture_of_other_formulas": [{"formula": "Ta5Ge3", "space_group": "I4/mcm", "share_of_atoms": 0.8, "formation_energy_eV_per_atom": -0.418, "structure_is_from": "our own calculations"}, {"formula": "Ge", "share_of_atoms": 0.2}], "energy_above_that_mixture_meV_per_atom": 18}, "notes_on_the_results": {"notes": ["The relaxed crystal is itself among the listed phases, one from Alexandria.", "No lower state came from starting with parallel spins."]}, "run_times": {"relaxation_and_ground_state": ["The learned potential PET-MAD, first guess at the structure, which DFT may not use (8 atoms): 12 s on 4 vCPUs (Intel Xeon).", "r²SCAN single point, 5 runs (8 atoms): from 5 s (5×5×5 k-mesh, spin-polarised) to 10 s (250 k-points, spin-polarised, light settings) on 4 vCPUs, summing to 34 s.", "r²SCAN relaxation (8 atoms, 250 k-points, 5 steps): 9 s on 4 vCPUs (AMD EPYC 9R45).", "r²SCAN single point with band energies (8 atoms, 432 k-points, bands at 100 k-points): 29 s on 4 vCPUs (Intel Xeon Platinum 8488C).", "r²SCAN single point with density of states (8 atoms, 128 k-points, 1,024-point k-mesh for the density of states): 14 s on 4 vCPUs (Intel Xeon Platinum 8488C).", "r²SCAN+SOC single point with density of states (8 atoms, 128 k-points, 1,024-point k-mesh for the density of states): 74 s on 4 vCPUs (Intel Xeon Platinum 8259CL).", "Together these used 11 vCPU-minutes."]}}